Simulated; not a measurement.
{"formula": "InZr4S8", "space_group": "F-43m", "property": "orbital make-up of the electronic states", "method": {"name": "r²SCAN, with Löwdin's projections of the states", "program": "our DFT code", "known_error": "In our tests on 61 crystals, our DFT code and VASP agreed within 0.05 eV on a centre and 1 point on a share nine times in ten, but another choice of orbitals often changes a share by 10 to 60% of itself, and typically moves a centre by 0.1 eV, or by 0.3 for an early metal's d and 0.7 for a metal's p."}, "notes": ["Our DFT code projects the states on free atoms' orbitals, made orthogonal by Löwdin's method, and our own script averages over energy, so counts and shares are approximate.", "A shell's centre is the mean energy of the middle 80% of its filled states, over all its element's atoms, and its marks are the means around their 10% and 90% points. Its count includes its share of the bonds, so a formally empty shell has one too.", "Energies are from the Fermi level, and states are counted down to −17 eV. A shell may have gaps between its marks, so its centre is a mean and needn't be a level. Weight in a distant band can pull a mark far out, and the centre too.", "Densities of states are of both spins, and are converged to about 5%, except beside narrow peaks and in dips. Those at the Fermi level are averaged over about 0.1 eV, so beside a steep edge they take in its tail.", "The rest of the states lies in shells that aren't named, such as most elements' outer s, or in no orbital, as between the atoms. Most metals' empty p shells aren't projected on, so their neighbours' counts and shares take in part of that weight.", "These states are calculated without spin–orbit coupling, which would split In 5p."], "caution": "The crystal's structure or ground state is in some doubt; see the notes after the results.", "structure": {"cell": {"a": 10.64}, "sites": [["In", "4a", 0, 0, 0], ["Zr", "16e", 0.3844, 0.3844, 0.3844], ["S", "16e", 0.135, 0.135, 0.135], ["S", "16e", 0.6225, 0.6225, 0.6225]], "relaxed_in": "r²SCAN", "starting_structure": "a calculated one from the Alexandria database"}, "values": {"filled_shells": {"In 5s": {"electrons_per_atom": 1.1, "centre_eV": -7.36, "lower_mark_eV": -14.6, "upper_mark_eV": -1.0}, "In 5p": {"electrons_per_atom": 1.4, "centre_eV": null, "lower_mark_eV": null, "upper_mark_eV": -3.7}, "Zr 4d": {"electrons_per_atom": 2.7, "centre_eV": null, "lower_mark_eV": null, "upper_mark_eV": -0.3}, "S 3p": {"electrons_per_atom": 4.6, "centre_eV": -4.21, "lower_mark_eV": -5.8, "upper_mark_eV": -2.9}}, "states_at_the_fermi_level_per_eV_per_atom": 0.29, "mean_states_per_eV_per_atom_in_ranges_from_the_fermi_level": {"−1.5 to 0 eV": 0.15, "−0.3 to 0 eV": 0.42, "0 to 0.3 eV": 0.53, "0 to 1.5 eV": 0.56}, "shares_at_the_fermi_level_percent": {"Zr 4d": 74, "S 3p": 16, "In 5s": 4, "In 5p": 1, "the rest": 6}, "states_at_the_fermi_level_per_eV_per_atom_of_its_element": {"In 5s": 0.14, "In 5p": 0.037, "Zr 4d": 0.69, "S 3p": 0.073}}, "ground_state": {"method": "r²SCAN", "program": "our DFT code", "energy_above_hull_meV_per_atom": 45, "magnetic_order": "antiferromagnetic"}, "notes_on_the_results": {"notes": ["Part of In 5p lies far down, among the s bands, which pull its lower mark down to −14.2 eV, and can pull its centre too, which comes out at −7.91 eV, so neither is given as a value.", "Part of Zr 4d lies far down, among the s bands, which pull its lower mark down to −10.5 eV, and can pull its centre too, which comes out at −4.12 eV, so neither is given as a value.", "Within 1.5 eV of the Fermi level the density of states, per eV and atom and averaged over about 0.1 eV, is highest (0.73) at +0.55 eV. It stays above half of that from +0.08 to +1.28 eV. Unaveraged, it is under 0.002, as in a gap or a very light band, from about −2.28 to −1.28 eV.", "The remaining notes are on the crystal's structure and ground state.", "Another structure of this formula, one from Alexandria in space group R-3m, lies 41 meV per atom below the crystal.", "Only some starts reach its moments, and DFT often gives such a metal moments that the real one lacks, so this one's may not be real."]}, "run_times": {"this_property": ["Our DFT code, r²SCAN single point with density of states (26 atoms, 100 k-points, 567-point k-mesh for the density of states, spin-polarised): 2.9 min on 16 vCPUs (Intel Xeon)."]}}